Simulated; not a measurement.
{"material": "amorphous SiO₂/largely crystalline HfO₂ with an oxide layer of 50% Ce and 50% Sr", "family": "dipole layers between amorphous silica and largely crystalline hafnia", "design": {"dopant": "Sr", "codopant": "Ce", "share": 50}, "added_cations_1e14_per_cm2": {"Ce": 3.63, "Sr": 3.63}, "method": "Learned potentials made this structure. NEP89 quenched the two films, and PET-MAD relaxed them, and then, with every mass set to 25 u, melted the middle of the stack at 5000 K, held it at 3200 K for 4.5 ps, cooled it to 1400 K in 9 ps and then to 100 K, and relaxed it. r²SCAN at 500 eV (PAW, Γ point, dipole correction) then relaxed it for up to 12 steps, towards 0.12 eV/Å. Atoms tagged 0 stayed where the potentials put them, and those tagged 2 moved as one body. The undoped stacks' and crystalline oxides' values were calculated beforehand in the DFT code, with the same PAW files. A threshold shift is the vacuum step of a blank, which is the same stack with a layer of HfO₂, less this stack's.", "check_against_measurements": "This method missed its check: for six elements, differences between mean shifts were 0.32 V off, where 0.25 was allowed and predicting no change gives 0.44. That supports a large change's direction, and not its size. The other quantities are unchecked. No measured shift was compared for Ce. Measured with Sr alone, in other stacks: the most negative of five caps of unknown dose (Kirsch et al., Applied Physics Letters, 2008), whose shifts were 0.25 to 0.6 V in size (Sivasubramani et al., VLSI Symposium 2007).", "limits": "There is no silicon channel, gate metal or fixed charge, and the layer was put at the interface by hand. The potentials have no explicit long-range electrostatics. PET-MAD's energies favour large dipoles more than r²SCAN's do, so it probably exaggerates differences between layers. The slab's free faces can set its gap. The melt's height is fixed by an assumed volume for each oxide, which the added thickness mostly repeats.", "note": "This is one small glass. Its step scatters from glass to glass by 0.6 to 1.2 V, depending on the layer, so only the mean of many is a prediction. A state's shares are as the DFT code divides it among the atoms, and another division would give other shares.", "zero_of_the_shifts": "The blank only adds HfO₂ to HfO₂, which should shift nothing, yet its vacuum step lies 0.26 ± 0.05 V from that of the stack with no layer, for an unknown cause. So the zero of these shifts is unsure by about that much, and those from the blank were mostly more negative than the measured ones.", "threshold_shift_of_all_cells_V": {"mean": -0.709, "standard_error": 0.071, "cells": 123, "mean_from_the_stack_with_no_layer": -0.44}, "r2SCAN": {"vacuum_step_hafnia_less_silica_eV": -1.744, "slab_gap_eV": 1.576, "highest_filled_state_shares": {"Si": 0.04, "O": 0.94, "Hf": 0.0, "Ce": 0.01, "Sr": 0.01}, "lowest_empty_state_shares": {"Si": 0.0, "O": 0.03, "Hf": 0.0, "Ce": 0.96, "Sr": 0.0}, "threshold_shift_V": 0.143, "largest_force_left_eV_per_angstrom": 0.079, "dopants": {"Ce": {"effective_coordination_number": 5.02, "oxygen_bond_angstrom": 2.233, "share_of_its_oxygens_on_Si": 0.67, "share_of_its_oxygens_on_Hf": 0.33}, "Sr": {"effective_coordination_number": 5.78, "oxygen_bond_angstrom": 2.597, "share_of_its_oxygens_on_Si": 0.57, "share_of_its_oxygens_on_Hf": 0.52}}, "Si_O_Si_bridges": 39, "oxygens_on_one_Si": 18, "O_O_bonds": 0}, "structure_from_the_learned_potentials": {"cell_angstrom": [10.5, 10.5, 29.0], "elements": "Si Si Si Si O Si O O O O O O O O Si O Si O O O O Si Si O Si O Si Si O Si O Si O O Si O O Si Si O Si O O O Si O Si O O O O O O O O Si O O O Si O O O O O O Si O O O Si O O O O Hf Hf Hf O O Hf O Hf O Hf O O Hf O O Hf Hf O O Hf Hf O O Hf Hf O O O O Hf O O Hf O Hf O O Hf O O O O O O O Hf O O O O Hf Hf O O O O O Hf Hf O O O O O O O O Hf Hf Ce O O Ce O O O O Sr Ce Sr O Sr O O Sr O O O Ce", "tags": "10110101010010101001100110010000001010010001110011011111001011010101111012222222211112211112212111111122111221212121221211121121221112221212222211111111111111111111", "positions_angstrom": [[8.63, 1.521, 10.491], [0.029, 0.477, 6.122], [1.069, 6.649, 14.552], [1.92, 2.765, 9.514], [0.359, 4.674, 5.483], [6.974, 3.503, 15.721], [9.82, 3.483, 7.505], [6.725, 4.605, 14.524], [0.684, 6.24, 7.693], [5.17, 10.438, 9.947], [0.181, 1.954, 5.471], [3.672, 9.9, 7.775], [8.891, 9.051, 12.112], [10.15, 7.222, 5.494], [4.684, 3.828, 9.413], [7.643, 7.976, 5.572], [0.131, 5.469, 9.049], [6.54, 6.491, 7.37], [8.519, 3.264, 5.202], [5.711, 6.427, 18.367], [2.651, 6.291, 14.701], [5.299, 6.483, 8.382], [2.772, 0.63, 7.173], [7.828, 8.507, 14.569], [10.179, 9.789, 11.436], [7.267, 3.893, 7.425], [9.726, 9.904, 8.643], [0.242, 5.17, 12.019], [4.418, 3.445, 7.874], [9.18, 8.419, 5.999], [9.658, 9.838, 5.323], [4.358, 3.107, 6.303], [4.987, 6.878, 5.292], [2.139, 1.494, 8.401], [7.511, 8.955, 13.066], [1.559, 10.446, 6.331], [8.477, 0.196, 9.512], [0.732, 6.16, 6.063], [6.57, 6.749, 5.782], [5.12, 7.967, 9.02], [3.713, 6.039, 5.954], [9.44, 8.628, 7.618], [3.912, 6.239, 7.558], [5.646, 2.949, 10.305], [4.263, 9.343, 9.198], [6.938, 4.332, 17.142], [8.556, 4.02, 8.38], [9.779, 0.637, 7.567], [6.685, 10.375, 13.123], [6.358, 7.955, 12.377], [2.232, 6.563, 5.561], [1.671, 1.884, 10.833], [5.394, 5.331, 9.517], [1.126, 9.443, 12.133], [8.588, 2.945, 9.621], [2.711, 9.332, 11.707], [7.074, 5.351, 5.132], [8.817, 5.601, 8.703], [9.885, 0.92, 11.439], [9.993, 3.36, 5.894], [0.429, 6.016, 10.549], [3.175, 3.721, 9.94], [3.708, 4.437, 5.606], [0.068, 9.342, 9.88], [3.584, 1.677, 6.214], [1.427, 4.117, 12.512], [7.146, 3.866, 5.8], [0.832, 3.955, 9.209], [2.955, 9.06, 10.144], [7.523, 1.858, 11.601], [4.929, 7.55, 13.114], [5.812, 2.971, 5.57], [2.18, 8.247, 17.22], [0.638, 6.658, 23.816], [7.642, 6.658, 23.808], [4.142, 0.039, 22.338], [5.891, 2.704, 23.438], [7.641, 0.041, 22.34], [5.891, 4.174, 22.046], [9.393, 6.702, 21.853], [9.39, 2.703, 23.445], [4.25, 2.732, 12.802], [2.65, 5.862, 16.825], [4.915, 2.662, 18.384], [10.388, 7.912, 16.889], [5.892, 6.702, 21.853], [9.392, 4.174, 22.054], [3.807, 2.112, 16.607], [4.386, 5.17, 16.303], [4.194, 8.378, 19.793], [8.431, 10.027, 18.668], [7.642, 5.289, 22.335], [7.637, 3.851, 23.866], [0.586, 5.47, 20.301], [0.641, 5.291, 22.341], [6.007, 4.456, 18.886], [9.51, 1.323, 18.583], [7.647, 0.386, 20.352], [2.237, 4.532, 19.667], [2.222, 1.165, 19.631], [2.167, 4.103, 17.704], [4.889, 8.05, 14.666], [2.388, 1.454, 21.856], [2.39, 9.427, 22.054], [9.272, 2.672, 19.928], [1.032, 2.777, 19.939], [7.804, 8.25, 19.502], [0.639, 0.041, 22.341], [5.893, 1.451, 21.855], [5.993, 7.516, 19.922], [2.387, 6.705, 21.857], [7.187, 2.948, 19.772], [4.141, 5.29, 22.337], [5.583, 2.611, 15.596], [4.143, 6.656, 23.811], [0.615, 5.914, 16.007], [9.39, 9.426, 22.049], [4.142, 3.849, 23.864], [4.119, 0.586, 20.166], [5.892, 9.423, 22.049], [5.942, 1.302, 19.606], [0.198, 7.768, 18.933], [7.424, 5.603, 20.168], [0.64, 1.408, 23.816], [9.448, 4.26, 18.796], [9.291, 6.239, 19.383], [2.391, 2.703, 23.441], [9.254, 9.501, 16.941], [7.64, 9.1, 23.866], [0.638, 9.101, 23.867], [2.598, 6.338, 18.806], [4.211, 4.742, 20.184], [2.262, 8.255, 19.26], [2.39, 7.953, 23.442], [4.142, 9.098, 23.865], [0.641, 3.851, 23.868], [1.208, 10.056, 19.964], [7.641, 1.408, 23.815], [4.298, 0.296, 15.945], [4.14, 1.407, 23.81], [2.391, 4.176, 22.052], [9.39, 1.454, 21.859], [5.891, 7.952, 23.438], [9.39, 7.952, 23.439], [4.292, 4.423, 14.217], [0.778, 8.2, 14.972], [8.255, 2.545, 15.684], [2.924, 9.436, 15.048], [8.924, 6.665, 17.448], [3.408, 0.173, 12.33], [4.906, 5.95, 12.824], [3.475, 8.165, 12.568], [10.435, 3.03, 16.757], [5.502, 1.14, 11.669], [6.763, 6.723, 16.021], [1.787, 0.508, 14.577], [7.076, 4.568, 11.827], [0.366, 6.352, 13.167], [6.677, 0.183, 18.037], [6.967, 0.306, 15.52], [9.316, 4.514, 12.028], [2.334, 1.272, 17.698], [2.764, 3.06, 15.156], [2.047, 2.072, 12.895]]}, "structure_after_r2SCAN": {"cell_angstrom": [10.5, 10.5, 29.0], "elements": "Si Si Si Si O Si O O O O O O O O Si O Si O O O O Si Si O Si O Si Si O Si O Si O O Si O O Si Si O Si O O O Si O Si O O O O O O O O Si O O O Si O O O O O O Si O O O Si O O O O Hf Hf Hf O O Hf O Hf O Hf O O Hf O O Hf Hf O O Hf Hf O O Hf Hf O O O O Hf O O Hf O Hf O O Hf O O O O O O O Hf O O O O Hf Hf O O O O O Hf Hf O O O O O O O O Hf Hf Ce O O Ce O O O O Sr Ce Sr O Sr O O Sr O O O Ce", "tags": "10110101010010101001100110010000001010010001110011011111001011010101111012222222211112211112212111111122111221212121221211121121221112221212222211111111111111111111", "positions_angstrom": [[8.636, 1.523, 10.511], [0.029, 0.477, 6.122], [0.883, 6.832, 14.413], [1.903, 2.775, 9.474], [0.359, 4.674, 5.483], [6.791, 3.537, 15.545], [9.82, 3.483, 7.505], [6.563, 4.613, 14.323], [0.684, 6.24, 7.693], [5.163, 10.428, 9.953], [0.181, 1.954, 5.471], [3.672, 9.9, 7.775], [8.884, 9.001, 12.054], [10.15, 7.222, 5.494], [4.698, 3.816, 9.407], [7.643, 7.976, 5.572], [0.13, 5.483, 9.023], [6.54, 6.491, 7.37], [8.519, 3.264, 5.202], [5.457, 6.563, 18.121], [2.486, 6.563, 14.565], [5.299, 6.483, 8.382], [2.772, 0.63, 7.173], [7.833, 8.496, 14.496], [10.166, 9.772, 11.422], [7.267, 3.893, 7.425], [9.726, 9.904, 8.643], [0.316, 5.182, 11.964], [4.418, 3.445, 7.874], [9.18, 8.419, 5.999], [9.658, 9.838, 5.323], [4.358, 3.107, 6.303], [4.987, 6.878, 5.292], [2.139, 1.494, 8.401], [7.507, 8.94, 12.991], [1.559, 10.446, 6.331], [8.483, 0.205, 9.519], [0.732, 6.16, 6.063], [6.57, 6.749, 5.782], [5.115, 7.962, 9.036], [3.713, 6.039, 5.954], [9.44, 8.628, 7.618], [3.912, 6.239, 7.558], [5.706, 2.952, 10.269], [4.265, 9.341, 9.181], [6.712, 4.407, 16.942], [8.556, 4.02, 8.38], [9.779, 0.637, 7.567], [6.663, 10.35, 13.03], [6.368, 7.939, 12.296], [2.232, 6.563, 5.561], [1.457, 1.958, 10.777], [5.375, 5.326, 9.512], [1.117, 9.423, 12.111], [8.604, 2.95, 9.632], [2.677, 9.393, 11.613], [7.074, 5.351, 5.132], [8.817, 5.601, 8.703], [9.851, 0.888, 11.489], [9.993, 3.36, 5.894], [0.416, 6.044, 10.514], [3.215, 3.604, 9.982], [3.708, 4.437, 5.606], [0.081, 9.356, 9.871], [3.584, 1.677, 6.214], [1.638, 4.331, 12.479], [7.146, 3.866, 5.8], [0.908, 4.019, 9.126], [2.905, 9.1, 10.062], [7.521, 1.874, 11.614], [4.908, 7.6, 12.99], [5.812, 2.971, 5.57], [1.963, 8.539, 17.015], [0.342, 6.854, 23.609], [7.346, 6.854, 23.602], [3.846, 0.235, 22.132], [5.595, 2.9, 23.232], [7.345, 0.237, 22.133], [5.595, 4.37, 21.84], [9.097, 6.899, 21.647], [9.094, 2.899, 23.239], [4.146, 2.735, 12.744], [2.442, 5.997, 16.651], [4.648, 2.8, 18.172], [10.096, 8.141, 16.648], [5.596, 6.898, 21.646], [9.096, 4.37, 21.848], [3.633, 2.157, 16.403], [4.139, 5.185, 16.134], [3.949, 8.546, 19.544], [8.215, 10.197, 18.532], [7.346, 5.485, 22.129], [7.341, 4.047, 23.66], [0.286, 5.7, 20.093], [0.345, 5.487, 22.135], [5.727, 4.59, 18.65], [9.263, 1.505, 18.476], [7.34, 0.518, 20.164], [1.937, 4.763, 19.474], [1.942, 1.379, 19.44], [1.859, 4.3, 17.532], [4.849, 8.086, 14.541], [2.092, 1.65, 21.65], [2.094, 9.623, 21.848], [9.001, 2.926, 19.744], [0.748, 2.993, 19.745], [7.555, 8.389, 19.296], [0.343, 0.237, 22.135], [5.597, 1.647, 21.649], [5.732, 7.647, 19.684], [2.091, 6.901, 21.651], [6.905, 3.109, 19.588], [3.845, 5.486, 22.131], [5.422, 2.62, 15.438], [3.847, 6.852, 23.605], [0.43, 6.127, 15.856], [9.094, 9.622, 21.843], [3.846, 4.045, 23.658], [3.829, 0.765, 19.957], [5.596, 9.619, 21.842], [5.675, 1.452, 19.404], [-0.076, 7.994, 18.68], [7.13, 5.78, 19.95], [0.344, 1.605, 23.61], [9.164, 4.467, 18.578], [9.01, 6.455, 19.15], [2.095, 2.899, 23.235], [9.01, 9.77, 16.757], [7.344, 9.296, 23.66], [0.342, 9.297, 23.66], [2.324, 6.553, 18.587], [3.925, 4.932, 19.964], [2.008, 8.481, 19.013], [2.094, 8.15, 23.236], [3.846, 9.294, 23.659], [0.345, 4.047, 23.662], [0.932, 10.27, 19.755], [7.345, 1.604, 23.609], [4.106, 0.302, 15.856], [3.844, 1.603, 23.604], [2.095, 4.372, 21.846], [9.094, 1.65, 21.653], [5.595, 8.148, 23.232], [9.094, 8.148, 23.233], [4.071, 4.534, 14.003], [0.564, 8.39, 14.77], [8.093, 2.602, 15.525], [2.782, 9.462, 14.896], [8.662, 6.884, 17.214], [3.32, 0.261, 12.22], [4.812, 6.015, 12.665], [3.491, 8.256, 12.442], [10.318, 2.989, 16.626], [5.46, 1.187, 11.649], [6.59, 6.744, 15.826], [1.672, 0.6, 14.47], [7.214, 4.5, 11.805], [0.187, 6.412, 13.059], [6.471, 0.348, 17.856], [6.898, 0.346, 15.398], [9.502, 4.312, 11.988], [2.059, 1.485, 17.502], [2.58, 3.131, 14.987], [1.938, 2.119, 12.813]]}, "run_times": ["melt and quench of 2 cells with the learned potential PET-MAD, 64 runs (164 atoms): 2,319 to 6,924 s each on 4 vCPUs (AMD EPYC, Intel Xeon).", "r²SCAN relaxation, 128 runs (164 atoms): 512 to 8,379 s each on 16 vCPUs (AMD EPYC, Intel Xeon).", "HSE06 single point, 4 runs (164 atoms): 915 to 1,430 s each on 16 vCPUs (Intel Xeon)."]}